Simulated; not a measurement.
{"formula": "U2OsC2", "space_group": "I4/mmm", "property": "Bader charges", "method": {"name": "r²SCAN, with Bader's analysis of the density", "program": "our DFT code", "known_error": "In our tests on over 100 crystals, our DFT code's and VASP's mean charges of an element differed by 0.01 e in the median, and by about 0.3 e at most, in perchlorates, where our DFT code's match a calculation with all the electrons."}, "notes": ["A Bader charge is not an oxidation state: in a salt it's usually smaller, and in an alloy it also counts how the atoms share the space.", "Our own script averages the atoms' charges, and gives any maximum of the density on a bond between two like atoms of a non-metal or metalloid to those atoms.", "Electrons between the atoms, as in an electride, count as an atom's unless the density has a maximum there.", "The values leave out spin–orbit coupling.", "The remaining notes are on the crystal's structure and ground state.", "A partly filled 5f shell has several states in r²SCAN, and a calculation can end in one that is up to 0.1 eV per atom above the lowest, with another gap and another ranking of the magnetic orders. In our tests, r²SCAN's volumes for metals with moments on uranium ran from 4% too small to 7% too large. In our tests against measurement, r²SCAN bound uranium's carbides too weakly, by 0.05 to 0.3 eV per atom, and most where they have least carbon.", "DFT can miss strong correlation in the 5f bands of uranium, so the real states at the Fermi level may be quite different.", "r²SCAN can give a metal moments that are too large, or that the real one lacks, and can choose the wrong order."], "caution": "The crystal's structure or ground state is in some doubt; see the notes after the results.", "structure": {"cell": {"a": 3.447, "c": 12.665}, "sites": [["U", "4e", 0, 0, 0.3544], ["Os", "2a", 0, 0, 0], ["C", "4e", 0, 0, 0.17]], "relaxed_in": "r²SCAN", "starting_structure": "a calculated one from the Materials Project"}, "values": {"mean_charges_e": {"U": 1.84, "Os": -0.56, "C": -1.56}, "mean_basin_volumes_Å3": {"U": 16.8, "Os": 19.7, "C": 11.0}}, "ground_state": {"method": "r²SCAN", "program": "our DFT code", "energy_above_hull_meV_per_atom": 0, "magnetic_order": "antiferromagnetic"}, "notes_on_the_results": {"notes": ["The remaining notes are on the crystal's structure and ground state.", "The ground state's moments on uranium are the spins alone, without the orbital moments that spin–orbit coupling brings. The real moments on uranium, and their order, may be quite different, and in many such metals they vanish.", "Spin–orbit coupling takes the ground state's density of states at the Fermi level from 0.41 to 0.58 per eV per atom. So large a change may come from a sharp peak, and is then unreliable."]}, "run_times": {"this_property": ["Our DFT code, r²SCAN single point with Bader charges (10 atoms, 588 k-points, spin-polarised): 1.9 min on 4 vCPUs (AMD EPYC)."]}}